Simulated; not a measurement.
{"formula": "Sc4C3", "space_group": "I-43d", "property": "point defect", "of": {"defect": "Si on C's site"}, "method": {"name": "HSE06 supercell at one k-point, with the atoms held where r²SCAN left them after a search in PBEsol, and corrected for its size", "program": "VASP 6.6.1, with our DFT code for the band gap and the permittivities, and pydefect 0.10.1 for the correction", "known_error": "This sort of defect wasn't checked systematically, but donors' levels deeper than 0.1 eV were 0.3 eV from measured ones on average, and anion vacancies' 0.5 eV."}, "notes": ["VASP then ran HSE06 on one of the defect's structures and on the perfect cell, with the atoms held. Those are the states that were stable in r²SCAN or might become so, and the hybrid hasn't tested any other charge. The valence-band top is the perfect cell's highest level, moved by r²SCAN's step from its k-point to the true top, and the gap of 1.0 eV is HSE06's by our DFT code.", "An electron that might trap itself beside it wasn't sought. Only the nearest neighbours are listed, so longer bonds may be left out.", "The remaining notes are on the crystal's structure and ground state.", "In an intermetallic compound, boride, carbide or silicide of a transition metal, the gap in r²SCAN can be too wide as well as too narrow."], "structure": {"cell": {"a": 7.203}, "sites": [["Sc", "16c", 0.0491, 0.0491, 0.0491], ["C", "12a", 0.375, 0, 0.25]], "relaxed_in": "r²SCAN", "starting_structure": "a calculated one from the Materials Project"}, "values": {"host_band_gap_eV": 1.01, "stable_charges": [0], "transition_levels": []}, "ground_state": {"method": "r²SCAN", "program": "our DFT code", "energy_above_hull_meV_per_atom": 0, "magnetic_order": "none"}, "notes_on_the_results": {"notes": ["Charges from +2 to −2 were calculated, in a supercell of 56 atoms whose images lie 10.2 Å apart. There, at one mean-value k-point, away from Γ, VASP relaxed 13 defect structures with PBEsol, and then, with r²SCAN, the best at each charge that the defect held. A relaxation stops, often at its first step in the second functional, once it is predicted to gain under 4 meV more in the first or 8 meV in the second, and that gain is counted. One that runs out of steps may have up to 50 meV left. The size correction (after Kumagai and Oba) uses a static permittivity of 52.", "The defect is neutral at every Fermi level, with no level found in the gap. No positive state was found to be stable in the gap. No negative state was found to be stable in the gap.", "Counting from the valence-band top, the study from r²SCAN's energies, in the same gap, has no level in the gap.", "At a charge of 0, it has 8 Sc at 2.51 to 2.79 Å, where C had 8 Sc at 2.25 to 2.78 Å."]}, "run_times": {"this_property": ["Our DFT code, r²SCAN single point (14 atoms, 4×4×4 k-mesh): 8 s on 4 vCPUs (AMD EPYC).", "Our DFT code, HSE06 single point with band energies (14 atoms, 5×5×5 k-mesh, bands at 2 k-points): 63 s on 16 vCPUs (AMD EPYC).", "Our DFT code, r²SCAN single point with band energies (14 atoms, 5×5×5 k-mesh, bands at 4 k-points): 8 s on 4 vCPUs (AMD EPYC).", "Our DFT code, r²SCAN DFPT Γ-point phonons, permittivity and Born charges with their ground state (14 atoms, 6×6×6 k-mesh, 10×10×10 k-mesh for the density and further k-points of its own for the field's response): 57 s on 16 vCPUs (AMD EPYC).", "pydefect, finite-size charge corrections, 12 runs: 2 s each on 4 vCPUs (AMD EPYC), summing to 24 s.", "Its runs, timed or not, include those on the perfect crystal, and the semilocal search for the defect's structures."]}}